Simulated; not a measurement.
{"material": "amorphous SiO₂/largely crystalline HfO₂ with an oxide layer of 50% La and 50% Nb, at 10.9×10¹⁴ cations/cm²", "family": "thinner and thicker dipole layers between amorphous silica and largely crystalline hafnia", "design": {"dopant": "La", "codopant": "Nb", "share": 50, "cations": 12}, "added_cations_1e14_per_cm2": {"La": 5.44, "Nb": 5.44}, "method": "Learned potentials made this structure. NEP89 quenched the two films, and PET-MAD relaxed them, and then, with every mass set to 25 u, melted the middle of the stack at 5000 K, held it at 3200 K for 4.5 ps, cooled it to 1400 K in 9 ps and then to 100 K, and relaxed it. r²SCAN at 500 eV (PAW, Γ point, dipole correction) then relaxed it for up to 12 steps, towards 0.12 eV/Å. Atoms tagged 0 stayed where the potentials put them, and those tagged 2 moved as one body. The undoped stacks' and crystalline oxides' values were calculated beforehand in the DFT code, with the same PAW files. A threshold shift is the vacuum step of a blank, which is the same stack with a layer of HfO₂, less this stack's. The blank's layer has as many cations as this one. What HSE06 adds to the blank is taken from a blank with eight. No cell was tested for whether bonds still join the silica to the hafnia.", "check_against_measurements": "At this dose the method failed its check. With La, Al and Y, mean shifts from the blank were 0.37 V off, where predicting no shift gives 0.29, though the three came out in the measured order. From the stack with no layer, which wasn't the check's zero, they were 0.20 V off. The measured values were interpolated or scaled from other doses, and the other elements and quantities are unchecked at this one. Measured with La alone, in other stacks: −55 mV for each 10¹⁴/cm² (Suarez-Segovia et al., IEEE Electron Device Letters), and −0.35 V from a cap of unknown dose (Sato et al., VLSI Symposium 2008). No measured shift was compared for Nb.", "limits": "There is no silicon channel, gate metal or fixed charge, and the layer was put at the interface by hand. The potentials have no explicit long-range electrostatics. PET-MAD's energies favour large dipoles more than r²SCAN's do, so it probably exaggerates differences between layers. The slab's free faces can set its gap. The melt's height is fixed by an assumed volume for each oxide, which the added thickness mostly repeats.", "note": "This is one small glass. Its step scatters from glass to glass by 0.6 to 1.2 V, depending on the layer, so only the mean of many is a prediction. A state's shares are as the DFT code divides it among the atoms, and another division would give other shares.", "zero_of_the_shifts": "The blank only adds HfO₂ to HfO₂, which should shift nothing, yet its vacuum step lies 0.41 ± 0.05 V from that of the stack with no layer, for an unknown cause. So the zero of these shifts is unsure by about that much, and those from the blank were mostly more negative than the measured ones.", "threshold_shift_of_all_cells_V": {"mean": -0.447, "standard_error": 0.075, "cells": 128, "mean_from_the_stack_with_no_layer": -0.037}, "r2SCAN": {"vacuum_step_hafnia_less_silica_eV": -1.257, "slab_gap_eV": 3.239, "highest_filled_state_shares": {"O": 0.94, "Si": 0.04, "Hf": 0.0, "Nb": 0.0, "La": 0.01}, "lowest_empty_state_shares": {"O": 0.32, "Si": 0.01, "Hf": 0.0, "Nb": 0.63, "La": 0.03}, "threshold_shift_V": 0.227, "largest_force_left_eV_per_angstrom": 0.108, "dopants": {"La": {"effective_coordination_number": 5.12, "oxygen_bond_angstrom": 2.405, "share_of_its_oxygens_on_Si": 0.44, "share_of_its_oxygens_on_Hf": 0.33}, "Nb": {"effective_coordination_number": 4.83, "oxygen_bond_angstrom": 1.926, "share_of_its_oxygens_on_Si": 0.19, "share_of_its_oxygens_on_Hf": 0.44}}, "Si_O_Si_bridges": 41, "oxygens_on_one_Si": 14, "O_O_bonds": 0}, "structure_from_the_learned_potentials": {"cell_angstrom": [10.5, 10.5, 31.0], "elements": "O Si O Si O O Si Si O Si O Si O O O O Si O O O O Si Si O O O Si O O O O O Si O O O O Si O O O O Si O O Si Si Si O O O Si O O Si O O O O O O Si Si O O O O O Si Si Si Si O Hf O O Hf O O O Hf Hf O O O Hf O Hf O Hf O O Hf O O O O Hf O O O O O Hf Hf O O Hf Hf O O Hf Hf O Hf O O Hf O O O O O O O O Hf O Hf O Hf O O O O O O Hf O O O Hf Hf Hf O O Nb O O O O Nb O La O O O O O O O La La O Nb La O O O O La La Nb Nb O O Nb O O O", "tags": "001110000111110001010111100110010101011101101011111100110110000000000011112222222112121111212222121111112121222222222121111222211122121211112111111111111111111111111111111111111111", "positions_angstrom": [[10.264, 2.8, 5.328], [2.263, 7.018, 6.872], [5.499, 5.511, 12.274], [7.258, 0.098, 11.956], [3.891, 6.709, 10.67], [3.798, 2.827, 8.117], [10.419, 5.594, 7.368], [8.931, 3.667, 5.837], [3.517, 6.931, 5.869], [4.47, 3.255, 17.147], [5.188, 1.572, 9.941], [3.981, 2.629, 9.71], [7.42, 3.905, 11.727], [4.642, 9.532, 10.543], [2.628, 7.058, 8.453], [5.298, 7.05, 7.693], [6.586, 6.3, 8.286], [8.014, 9.319, 12.629], [7.691, 7.498, 8.35], [9.039, 6.505, 10.522], [1.378, 5.684, 6.689], [1.086, 1.938, 14.433], [4.415, 9.692, 12.172], [8.98, 2.578, 9.824], [0.775, 0.234, 10.901], [4.754, 1.205, 6.176], [3.985, 2.627, 6.513], [7.105, 10.34, 10.371], [1.228, 3.413, 14.992], [5.816, 10.239, 8.147], [1.142, 0.468, 5.958], [4.084, 8.452, 13.151], [9.658, 3.0, 8.398], [3.017, 0.046, 12.303], [2.437, 2.69, 5.965], [1.174, 9.604, 18.38], [10.167, 6.987, 8.145], [6.993, 5.018, 12.805], [4.314, 4.052, 10.394], [5.751, 0.067, 12.626], [7.506, 3.908, 5.051], [1.698, 8.38, 10.503], [5.647, 0.026, 9.711], [3.308, 9.922, 7.268], [9.894, 3.537, 12.14], [5.055, 7.336, 6.106], [0.658, 9.485, 9.855], [9.083, 7.47, 9.264], [6.218, 5.757, 9.76], [8.129, 1.443, 12.121], [9.639, 8.93, 9.775], [4.945, 5.5, 10.703], [1.452, 8.335, 6.364], [1.031, 9.946, 8.365], [2.393, 6.946, 10.043], [2.673, 2.017, 10.454], [5.306, 8.948, 5.882], [1.501, 5.785, 10.643], [0.628, 2.622, 22.135], [5.923, 6.235, 5.24], [10.247, 4.506, 8.55], [1.723, 9.815, 6.943], [6.281, 4.722, 5.812], [6.855, 5.044, 7.301], [4.933, 3.802, 5.884], [8.547, 2.899, 7.22], [9.44, 5.187, 6.147], [0.447, 2.175, 7.813], [0.943, 2.064, 6.244], [4.836, 10.209, 6.841], [1.98, 1.095, 11.583], [8.664, 2.837, 11.425], [8.106, 3.942, 18.803], [0.698, 9.352, 20.474], [0.677, 6.42, 25.886], [0.672, 8.862, 25.948], [9.427, 2.474, 25.525], [2.423, 6.469, 23.927], [4.173, 6.419, 25.884], [2.424, 1.222, 23.943], [2.423, 7.715, 25.516], [4.07, 4.013, 20.48], [0.89, 1.803, 17.575], [9.423, 9.194, 24.134], [7.685, 0.129, 22.278], [5.926, 2.474, 25.525], [2.449, 0.05, 20.455], [5.954, 1.414, 21.798], [9.38, 5.225, 20.484], [2.447, 6.723, 21.813], [5.921, 6.473, 23.927], [5.949, 5.358, 20.24], [0.676, 5.057, 24.409], [2.424, 3.94, 24.128], [7.675, 8.862, 25.949], [0.674, 3.619, 25.944], [7.792, 8.448, 18.435], [9.424, 7.718, 25.518], [7.823, 2.649, 21.777], [2.452, 7.979, 19.978], [4.127, 7.904, 21.969], [3.747, 6.867, 17.265], [4.178, 2.586, 22.009], [9.492, 6.724, 21.843], [4.174, 10.308, 24.425], [0.64, 0.067, 22.246], [9.427, 6.47, 23.93], [0.75, 4.056, 20.65], [7.675, 10.31, 24.428], [5.926, 3.944, 24.13], [7.676, 1.177, 25.902], [2.425, 2.472, 25.526], [0.674, 10.309, 24.426], [9.428, 3.94, 24.126], [7.678, 5.056, 24.407], [0.678, 1.175, 25.902], [4.172, 8.86, 25.946], [9.461, 1.329, 21.82], [4.176, 1.174, 25.901], [2.375, 5.34, 20.355], [4.2, 5.344, 22.202], [1.434, 1.904, 12.845], [0.688, 5.36, 22.289], [5.925, 9.198, 24.138], [7.678, 3.619, 25.94], [5.925, 1.226, 23.943], [5.924, 7.716, 25.516], [3.955, 9.469, 18.356], [7.68, 9.205, 20.323], [7.247, 5.812, 16.843], [4.174, 5.056, 24.409], [2.423, 9.195, 24.135], [7.572, 5.327, 22.236], [9.425, 1.221, 23.944], [9.676, 7.844, 20.094], [7.672, 6.422, 25.88], [5.765, 8.012, 20.058], [2.421, 1.494, 21.855], [0.765, 7.896, 21.988], [3.842, 1.762, 17.115], [4.174, 3.617, 25.942], [2.382, 0.431, 17.192], [4.216, 9.39, 20.495], [5.872, 6.737, 21.765], [6.457, 7.64, 14.988], [4.276, 0.091, 22.248], [2.386, 7.992, 17.973], [9.91, 2.431, 19.99], [0.922, 6.897, 17.503], [7.28, 2.087, 15.102], [1.93, 0.74, 15.188], [8.078, 8.1, 14.062], [6.01, 0.028, 20.284], [5.843, 8.106, 17.469], [8.09, 9.632, 15.368], [2.366, 2.83, 20.295], [6.672, 4.568, 14.344], [8.702, 1.233, 17.452], [0.375, 4.34, 18.452], [9.117, 3.72, 16.424], [7.691, 7.84, 21.818], [1.93, 4.884, 16.539], [1.79, 8.772, 14.168], [9.398, 10.39, 20.33], [8.53, 0.939, 15.616], [10.374, 5.712, 12.139], [9.889, 7.757, 14.242], [10.054, 1.316, 14.599], [4.104, 4.217, 15.86], [7.954, 6.314, 13.036], [4.507, 6.295, 14.467], [9.221, 6.369, 18.306], [7.418, 4.106, 20.532], [7.311, 4.093, 16.151], [5.895, 2.883, 20.275], [2.314, 6.577, 14.576], [9.868, 2.695, 18.135], [2.532, 9.052, 16.27], [6.098, 3.153, 17.197], [3.89, 4.053, 18.421]]}, "structure_after_r2SCAN": {"cell_angstrom": [10.5, 10.5, 31.0], "elements": "O Si O Si O O Si Si O Si O Si O O O O Si O O O O Si Si O O O Si O O O O O Si O O O O Si O O O O Si O O Si Si Si O O O Si O O Si O O O O O O Si Si O O O O O Si Si Si Si O Hf O O Hf O O O Hf Hf O O O Hf O Hf O Hf O O Hf O O O O Hf O O O O O Hf Hf O O Hf Hf O O Hf Hf O Hf O O Hf O O O O O O O O Hf O Hf O Hf O O O O O O Hf O O O Hf Hf Hf O O Nb O O O O Nb O La O O O O O O O La La O Nb La O O O O La La Nb Nb O O Nb O O O", "tags": "001110000111110001010111100110010101011101101011111100110110000000000011112222222112121111212222121111112121222222222121111222211122121211112111111111111111111111111111111111111111", "positions_angstrom": [[10.264, 2.8, 5.328], [2.263, 7.018, 6.872], [5.556, 5.588, 12.227], [7.334, 0.13, 11.891], [3.91, 6.725, 10.652], [3.798, 2.827, 8.117], [10.419, 5.594, 7.368], [8.931, 3.667, 5.837], [3.517, 6.931, 5.869], [4.557, 3.47, 16.832], [5.238, 1.625, 9.943], [4.012, 2.652, 9.693], [7.419, 3.95, 11.705], [4.682, 9.579, 10.501], [2.628, 7.058, 8.453], [5.298, 7.05, 7.693], [6.586, 6.3, 8.286], [8.178, 9.373, 12.494], [7.691, 7.498, 8.35], [9.102, 6.491, 10.528], [1.378, 5.684, 6.689], [1.077, 2.084, 14.197], [4.465, 9.768, 12.116], [8.988, 2.588, 9.826], [0.811, 0.179, 10.895], [4.754, 1.205, 6.176], [3.985, 2.627, 6.513], [7.16, 10.4, 10.31], [1.155, 3.599, 14.657], [5.816, 10.239, 8.147], [1.142, 0.468, 5.958], [4.071, 8.527, 13.047], [9.658, 3.0, 8.398], [3.098, 0.168, 12.236], [2.437, 2.69, 5.965], [1.358, 9.806, 18.028], [10.167, 6.987, 8.145], [7.053, 5.11, 12.756], [4.305, 4.062, 10.421], [5.841, 0.054, 12.591], [7.506, 3.908, 5.051], [1.666, 8.321, 10.513], [5.688, 0.082, 9.69], [3.308, 9.922, 7.268], [9.873, 3.58, 12.153], [5.055, 7.336, 6.106], [0.652, 9.447, 9.839], [9.086, 7.452, 9.272], [6.227, 5.734, 9.743], [8.144, 1.496, 12.114], [9.63, 8.926, 9.762], [4.957, 5.51, 10.689], [1.452, 8.335, 6.364], [1.031, 9.946, 8.365], [2.403, 6.91, 10.033], [2.673, 1.991, 10.302], [5.306, 8.948, 5.882], [1.558, 5.709, 10.614], [0.837, 2.905, 21.762], [5.923, 6.235, 5.24], [10.247, 4.506, 8.55], [1.723, 9.815, 6.943], [6.281, 4.722, 5.812], [6.855, 5.044, 7.301], [4.933, 3.802, 5.884], [8.547, 2.899, 7.22], [9.44, 5.187, 6.147], [0.447, 2.175, 7.813], [0.943, 2.064, 6.244], [4.836, 10.209, 6.841], [2.011, 1.117, 11.466], [8.658, 2.89, 11.414], [8.256, 4.224, 18.348], [0.921, 9.627, 20.096], [0.906, 6.721, 25.495], [0.901, 9.163, 25.556], [9.656, 2.775, 25.133], [2.652, 6.77, 23.536], [4.402, 6.72, 25.493], [2.653, 1.523, 23.552], [2.652, 8.016, 25.125], [4.273, 4.287, 20.106], [1.06, 2.064, 17.291], [9.652, 9.495, 23.743], [7.905, 0.413, 21.883], [6.155, 2.775, 25.134], [2.677, 0.334, 20.043], [6.165, 1.71, 21.403], [9.549, 5.512, 20.102], [2.676, 7.01, 21.431], [6.15, 6.774, 23.535], [6.201, 5.639, 19.846], [0.905, 5.358, 24.018], [2.653, 4.241, 23.736], [7.904, 9.163, 25.558], [0.903, 3.92, 25.552], [8.037, 8.775, 18.088], [9.653, 8.019, 25.126], [8.01, 2.938, 21.422], [2.706, 8.236, 19.618], [4.356, 8.192, 21.607], [3.991, 7.112, 16.828], [4.392, 2.867, 21.623], [9.721, 7.013, 21.46], [4.403, 10.61, 24.034], [0.876, 0.362, 21.856], [9.656, 6.771, 23.539], [0.953, 4.336, 20.281], [7.904, 10.611, 24.036], [6.155, 4.246, 23.739], [7.904, 1.478, 25.511], [2.654, 2.773, 25.134], [0.903, 10.61, 24.035], [9.657, 4.241, 23.734], [7.906, 5.357, 24.015], [0.906, 1.476, 25.511], [4.401, 9.161, 25.554], [9.678, 1.62, 21.44], [4.404, 1.475, 25.51], [2.582, 5.616, 19.992], [4.435, 5.632, 21.807], [1.432, 2.025, 12.622], [0.894, 5.654, 21.898], [6.154, 9.499, 23.746], [7.907, 3.92, 25.549], [6.154, 1.527, 23.552], [6.152, 8.017, 25.125], [4.153, 9.7, 17.986], [7.901, 9.512, 19.972], [7.49, 6.15, 16.59], [4.403, 5.357, 24.017], [2.652, 9.496, 23.743], [7.779, 5.599, 21.85], [9.654, 1.522, 23.553], [9.909, 8.135, 19.737], [7.901, 6.723, 25.489], [6.001, 8.308, 19.7], [2.633, 1.765, 21.464], [1.002, 8.187, 21.62], [4.001, 1.958, 16.87], [4.402, 3.918, 25.55], [2.526, 0.649, 16.893], [4.442, 9.662, 20.124], [6.099, 7.024, 21.375], [6.42, 7.74, 14.735], [4.492, 0.378, 21.858], [2.656, 8.197, 17.612], [10.008, 2.769, 19.671], [1.172, 7.124, 17.184], [7.397, 2.301, 14.954], [2.025, 0.983, 14.952], [8.092, 8.174, 13.941], [6.228, 0.325, 19.889], [6.104, 8.509, 17.052], [7.878, 9.786, 15.226], [2.563, 3.107, 19.935], [6.753, 4.732, 14.307], [8.839, 1.473, 17.211], [0.561, 4.593, 18.146], [9.356, 4.003, 16.128], [7.921, 8.119, 21.446], [1.948, 5.012, 16.215], [1.749, 8.904, 13.94], [9.634, 10.681, 19.959], [8.545, 1.054, 15.412], [10.5, 5.692, 12.181], [9.847, 7.886, 14.377], [10.111, 1.332, 14.411], [4.1, 4.33, 15.516], [8.046, 6.393, 12.943], [4.472, 6.442, 14.298], [9.451, 6.715, 17.938], [7.644, 4.386, 20.159], [7.513, 4.368, 16.077], [6.109, 3.175, 19.89], [2.178, 6.688, 14.228], [10.017, 2.952, 17.798], [2.7, 9.267, 15.935], [6.175, 3.445, 16.962], [3.98, 4.325, 18.07]]}, "run_times": ["melt and quench of 2 cells with the learned potential PET-MAD, 64 runs (180 atoms): 2,250 to 5,180 s each on 4 vCPUs (AMD EPYC, Intel Xeon).", "r²SCAN relaxation, 128 runs (180 atoms): 137 to 967 s each on 16 vCPUs (AMD EPYC, Intel Xeon).", "HSE06 single point, 4 runs (180 atoms): 591 to 1,078 s each on 16 vCPUs (AMD EPYC, Intel Xeon)."]}